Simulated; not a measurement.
{"material": "A free film of body-centred tetragonal (P4₂/mnm) AlN with (100) faces, 5 layers of cations thick, at its crystal's own lattice, bare", "series": ["A free film of body-centred tetragonal (P4₂/mnm) AlN with (100) faces, at its crystal's own lattice, bare. What changes is the thickness.", "A free film of a compound in the phase body-centred tetragonal (P4₂/mnm) with (100) faces, 5 layers of cations thick, at its crystal's own lattice, bare. What changes is the compound."], "method": "Plane-wave PAW DFT in VASP 6.6.1, with static nuclei and a 600 eV cutoff, on a neutral periodic film of Al10N10 with 14 Å of vacuum and a dipole correction. It was cut from the crystal's r²SCAN+rVV10 structure (indexed on a cell of 5.274, 5.274 and 3.097 Å at 90.0°, 90.0° and 90.0°), with a face of 3.097 × 5.274 Å at 90.0°. Energies are on a 4×2 k-mesh that is shifted off Γ. Levels are on a 4×4 one with Γ, which can miss a band's edge, and so are HSE06's energies, as differences from r²SCAN+rVV10's. One-shot HSE06 is HSE06's energy and levels on r²SCAN+rVV10's orbitals, without self-consistency. There is no vibrational energy, substrate or electrode. The learned potential PET-MAD, with an electrostatic term of ours, relaxed 257 arrangements of a face on 2 cuts of the crystal, with the inside held, and then 21 whole films. With its steps, r²SCAN+rVV10 relaxed 1 structure. No larger cell was searched, and no other phase unless the film fell into it. Every atom was free, with no symmetry. The other functionals' values are single points on that structure and on its crystal's. By our own marks, a film keeps its phase if at most a twentieth of its middle layers' bonds break, as few are new, and as vectors they lie within 0.35 Å of the crystal's on average. A bond that moves by over 1.2 Å counts as broken.", "known_errors": ["r²SCAN+rVV10's bare surface energies, as means over Wulff shapes, against 17 measured on oxides, nearly all by calorimetry on powders: 28% off on average (our mark is 25%), and 7 are too large in size; the changes between them are 79% off (mark 50%), and 37 of 49 go the right way. This missed our marks. The measurements disagree too: monoclinic ZrO2 has 3.45 J/m² by its heat of solution (Radha et al., 2009), and 1.93 by that of adsorbing water (Drazin and Castro, 2015).", "r²SCAN+rVV10's shifts of the outer atoms, against 18 from diffraction on TiO2, Al2O3, MgO and ZnO: 64% off on average (our mark is 40%), and 12 are too large in size; 16 of 18 have the right sign. This missed our marks.", "The crystals' ionisation energies in HSE06, one-shot or self-consistent, against 9 from photoemission on oxides and GaN: 7% off on average (our mark is 10%), and 3 are too large in size; the changes between them are 71% off (mark 50%), and 24 of 27 go the right way. This missed our marks.", "A search with twice the effort, from another seed, found a lower form, by over 0.02 J/m², in 0 of 40 bare films that keep their phase. The largest gain was 0.00 J/m², or 0% of their mean surface energy.", "The records give the forms so found, but a film with no such start may have missed as much.", "In PBEsol, Quantum ESPRESSO's energies for each area differ from VASP's by 1.1% on average, in 82 of our bare films.", "On average over the 39 of our bare AlN films that had both, one-shot HSE06 differs from self-consistent HSE06 by 0.2% in the energy for each area, +0.12 eV (+1.9%) in the ionisation energy and +0.01 eV (+0.3%) in the gap."], "thickness_at_the_crystal's_density_nm": 1.32, "r²SCAN+rVV10_phase": "Of the 16 bonds that its middle has as cut, it has broken 0, and it has made 0 new. As vectors they lie 0.04 Å from the crystal's. The coordination there is 4.0. So it keeps its phase.", "energies": {"about": "The film's energy over that of its crystal, for the area of its two faces, so it's their mean.", "surface_energy_J_per_m2": {"r²SCAN+rVV10": 1.935, "r²SCAN": 1.759, "PBEsol": 1.694, "LDA": 1.779, "one-shot HSE06": 1.668, "HSE06": 1.664, "spread_as_percent_of_the_main_value": 14}, "the_compound's_usual_phase": "wurtzite (P6₃mc)", "the_film's_energy_over_that_phase's_crystal_meV_per_cation": {"r²SCAN+rVV10": 466.1, "r²SCAN": 422.2, "PBEsol": 422.2, "LDA": 443.9, "one-shot HSE06": 406.7, "HSE06": 406.0}, "its_own_crystal's_part_of_that_meV_per_cation": {"r²SCAN+rVV10": 71.5, "r²SCAN": 63.7, "PBEsol": 76.8, "LDA": 81.2, "one-shot HSE06": 66.6, "HSE06": 66.8}}, "r²SCAN+rVV10_stress": {"about": "The film's stress beyond its crystal's, as the mean of its two faces. It's positive where a face would shrink, and x is along the cell's first axis.", "surface_stress_N_per_m": {"xx": -2.58, "yy": -2.95, "xy": 0.0}}, "levels_eV": {"the_top's_vacuum_over_the_bottom's": {"r²SCAN+rVV10": 0.0, "r²SCAN": 0.0, "PBEsol": 0.0, "LDA": 0.0, "HSE06": 0.0}, "about_the_edges": "Against the vacuum beside each face. The film's own edges are its last filled and first empty levels, wherever in the film they lie. The crystal's edges are those of the bulk, placed by the mean potential at the middle layers' cations, so they leave out surface states and confinement.", "the_film's_own_edges": {"r²SCAN+rVV10": {"top": {"ionisation_energy": 5.84, "electron_affinity": 2.14}, "bottom": {"ionisation_energy": 5.84, "electron_affinity": 2.14}, "gap": 3.7}, "one-shot HSE06": {"top": {"ionisation_energy": 6.41, "electron_affinity": 2.01}, "bottom": {"ionisation_energy": 6.42, "electron_affinity": 2.01}, "gap": 4.41}, "HSE06": {"top": {"ionisation_energy": 6.31, "electron_affinity": 1.9}, "bottom": {"ionisation_energy": 6.31, "electron_affinity": 1.9}, "gap": 4.41}}, "the_crystal's_edges": {"r²SCAN+rVV10": {"top": {"ionisation_energy": 6.22, "electron_affinity": 1.72}, "bottom": {"ionisation_energy": 6.22, "electron_affinity": 1.72}, "gap": 4.5}, "one-shot HSE06": {"top": {"ionisation_energy": 6.79, "electron_affinity": 1.58}, "bottom": {"ionisation_energy": 6.79, "electron_affinity": 1.58}, "gap": 5.2}, "HSE06": {"top": {"ionisation_energy": 6.68, "electron_affinity": 1.43}, "bottom": {"ionisation_energy": 6.68, "electron_affinity": 1.43}, "gap": 5.25}}}, "r²SCAN+rVV10_structure": {"about": "Coordinations are Hoppe's effective ones, with their weighted bond lengths. An anion's charge is Bader's, with its hydrogens'. A face's anions are those down to 1.2 Å under its outer layer of cations.", "space_group_within_0.05_A": "Pmn2_1", "its_cut_leaves_two_like_faces": true, "the_crystal": {"coordination": 4.0, "bond_A": 1.882, "bader_charge_e": 2.42, "anions": ["4 N on 4 cations at 1.88 Å, -2.42 e"]}, "layers_of_cations_from_the_top": {"coordination": [3.4, 3.9, 4.0, 3.9, 3.4], "bond_A": [1.831, 1.874, 1.88, 1.874, 1.831], "bader_charge_e": [2.39, 2.42, 2.42, 2.42, 2.39]}, "spacings_between_them_A": [2.497, 2.603, 2.603, 2.497], "their_changes_from_the_crystal's_percent": [-5.3, -1.3, -1.3, -5.3], "each_face's_anions_and_any_foreign_ones_inside": {"top": ["1 N on 3 cations at 1.79 Å, -2.35 e", "1 N on 4 cations at 1.88 Å, -2.42 e"], "bottom": ["1 N on 3 cations at 1.79 Å, -2.35 e", "1 N on 4 cations at 1.88 Å, -2.42 e"]}, "cell_A": [[3.097, 0.0, 0.0], [0.0, 5.274, 0.0], [0.0, 0.0, 24.9]], "fractional_positions": {"N": "0.9986 0.3237 0.7197; 0.4986 0.8217 0.6975; 0.4986 0.1836 0.6173; 0.9986 0.6848 0.5926; 0.9986 0.3214 0.5128; 0.4986 0.8214 0.4872; 0.4986 0.1847 0.4074; 0.9986 0.6835 0.3827; 0.9986 0.3216 0.3025; 0.4986 0.8237 0.2803", "Al": "0.9986 0.6546 0.7129; 0.4986 0.1836 0.6967; 0.4986 0.8323 0.6190; 0.9986 0.3234 0.5901; 0.9986 0.6804 0.5153; 0.4986 0.1804 0.4847; 0.4986 0.8234 0.4100; 0.9986 0.3322 0.3810; 0.9986 0.6835 0.3033; 0.4986 0.1546 0.2871"}}, "run_times": ["a crystal's r²SCAN+rVV10 relaxation in VASP, with steps from PET-MAD (8 atoms): 309 s on 16 vCPUs (AMD EPYC).", "a search of the faces with the learned potential PET-MAD, 3 runs (20 atoms): 89 to 121 s each on 16 vCPUs (AMD EPYC, Intel Xeon).", "a film's r²SCAN+rVV10 relaxation in VASP, with steps from PET-MAD (20 atoms): 321 s on 16 vCPUs (AMD EPYC).", "relaxations with the learned potential PET-MAD (20 atoms): 25 s on 8 vCPUs (Intel Xeon).", "a film's single points in VASP, in r²SCAN+rVV10, r²SCAN, PBEsol and the LDA, with Bader's charges by critic2 (20 atoms): 289 s on 16 vCPUs (AMD EPYC).", "a film's one-shot HSE06 single point in VASP, after one in r²SCAN+rVV10 (20 atoms): 201 s on 16 vCPUs (Intel Xeon).", "a film's HSE06 single point in VASP, after one in r²SCAN+rVV10 (20 atoms): 425 s on 32 vCPUs (AMD EPYC).", "a crystal's single points in VASP, in r²SCAN+rVV10, r²SCAN, PBEsol and the LDA, with Bader's charges by critic2, 2 runs (4 to 8 atoms): 163 to 229 s each on 8 vCPUs (AMD EPYC).", "a crystal's one-shot HSE06 single point in VASP, after one in r²SCAN+rVV10, 2 runs (4 to 8 atoms): 73 to 108 s each on 8 vCPUs (AMD EPYC).", "a crystal's HSE06 single point in VASP, after one in r²SCAN+rVV10, 2 runs (8 atoms): 213 to 383 s each on 32 vCPUs (AMD EPYC).", "a crystal's single points in VASP, in r²SCAN+rVV10, r²SCAN, PBEsol and the LDA, with Bader's charges by critic2 (8 atoms): 190 s on 16 vCPUs (AMD EPYC).", "a crystal's one-shot HSE06 single point in VASP, after one in r²SCAN+rVV10 (8 atoms): 77 s on 16 vCPUs (Intel Xeon).", "a crystal's r²SCAN+rVV10 relaxation in VASP, with steps from PET-MAD (4 atoms): 162 s on 8 vCPUs (AMD EPYC).", "a crystal's HSE06 single point in VASP, after one in r²SCAN+rVV10 (4 atoms): 232 s on 16 vCPUs (AMD EPYC)."]}